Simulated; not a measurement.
{"formula": "Co2RhAl3", "space_group": "P4/mmm", "property": "electric field gradients and quadrupole couplings", "method": {"name": "r²SCAN", "program": "dft", "known_error": "In our tests on 74 crystals, none a known magnet or with a U, 83 quadrupole couplings lay typically 10% from the measured ones, but small ones can be far off, and in four salts with nearly degenerate d orbitals Fe's Mössbauer splittings were mostly 1.6 to 3 times too large."}, "notes": ["The gradients are for atoms at rest. Vzz is the tensor's principal value of largest size. A coupling is the size of eQVzz/h, for the isotope's tabulated quadrupole moment Q (Stone, IAEA, INDC(NDS)-0833, 2021). A site's number counts its element's sites in the structure's order.", "The gradients are those of the magnetic state, whose order, uneven filling of the orbitals or slight distortion can give a site a gradient or an asymmetry that the structure's symmetry forbids. Where it makes a site's atoms differ, the largest is given. An NQR line leaves out the hyperfine field of that order, which would split it.", "The remaining notes are on the crystal's structure and ground state.", "r²SCAN puts the magnetic metals Cr, Fe and Co too low in energy beside many of their compounds, so one that has been made can seem unstable, most of all where that element is among its competing phases.", "r²SCAN can give a metal moments that are too large, or that the real one lacks, and can choose the wrong order."], "caution": "Some of these results are doubtful; see the notes after them.", "values": {"sites": {"Co": {"Vzz_1e21_V_per_m2": -1.15, "asymmetry": 0.0, "isotope": "59Co", "quadrupole_coupling_size_MHz": 11.7, "highest_NQR_line_MHz": 2.51}, "Rh": {"Vzz_1e21_V_per_m2": 1.37, "asymmetry": 0.0}, "Al1": {"Vzz_1e21_V_per_m2": 0.0}, "Al2": {"Vzz_1e21_V_per_m2": 0.02}}}, "structure": {"cell": {"a": 2.901, "c": 8.567}, "sites": [["Co", "2g", 0, 0, 0.3388], ["Rh", "1a", 0, 0, 0], ["Al", "1d", 0.5, 0.5, 0.5], ["Al", "2h", 0.5, 0.5, 0.1791]], "relaxed_in": "r²SCAN", "starting_structure": "a calculated one from the Alexandria database"}, "ground_state": {"method": "r²SCAN", "program": "dft", "energy_above_hull_meV_per_atom": 8, "magnetic_order": "antiferromagnetic"}, "notes_on_the_results": {"notes": ["By Löwdin's projections, Al2's p orbital along the axis of Vzz holds 0.76 electrons, and the two across it 0.77 each on average. These counts move charge from anions to cations, so they compare only between sites with like neighbours, and to about 0.03 electron. In our tests an imbalance of under 0.2 electron followed the gradient poorly.", "At Al1, Vzz is under 0.005 in size, and is counted as zero.", "At Co and Rh, a coarser mesh of k-points may change the gradient by up to a quarter, or by 0.04 × 10²¹ V/m² where it is small.", "At Al2 the asymmetry comes out as 0.00, with Vzz along c (towards a neighbouring Al), and 27Al's coupling and highest NQR line as 0.073 and 0.022 MHz. Only Vzz is given as a value, and it shows only that the gradient is near zero, since in a metal so small a one may be mostly the k-mesh's noise."]}, "run_times": {"this_property": ["r²SCAN single point with electric field gradients, 2 runs (6 atoms, spin-polarised): 47 s (2,420 k-points) and 90 s (5,400 k-points) on 16 vCPUs (AMD EPYC).", "r²SCAN single point (6 atoms, 1,152 k-points, spin-polarised): 81 s on 4 vCPUs (AMD EPYC).", "Together these used 42 vCPU-minutes."]}}